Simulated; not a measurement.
{"formula": "Co2Ni", "space_group": "Immm", "property": "electric field gradients and quadrupole couplings", "method": {"name": "r²SCAN", "program": "our DFT code", "known_error": "In our tests on 74 crystals, none a known magnet or with a U, 83 quadrupole couplings lay typically 10% from the measured ones, but small ones can be far off, and in four salts with nearly degenerate d orbitals Fe's Mössbauer splittings were mostly 1.6 to 3 times too large."}, "notes": ["The gradients are for atoms at rest. Vzz is the tensor's principal value of largest size. A coupling is the size of eQVzz/h, for the isotope's tabulated quadrupole moment Q (Stone, IAEA, INDC(NDS)-0833, 2021).", "The gradient at Ni is less sure than the known error says. In our repeats of gradients over 0.3 × 10²¹ V/m² that passed our other checks, our DFT code's and VASP's sizes differed by over a quarter at 17 of 48 sites of Ni and 12 of 44 of Ir, against 4% of all others.", "The gradients are those of the magnetic state, whose order, uneven filling of the orbitals or slight distortion can give a site a gradient or an asymmetry that the structure's symmetry forbids. Where it makes a site's atoms differ, the largest is given. An NQR line leaves out the hyperfine field of that order, which would split it.", "The remaining notes are on the crystal's structure and ground state.", "r²SCAN puts the magnetic metals Cr, Fe and Co too low in energy beside many of their compounds, so one that has been made can seem unstable, most of all where that element is among its competing phases.", "r²SCAN can give a metal moments that are too large, or that the real one lacks, and can choose the wrong order."], "caution": "Some of these results are doubtful; see the notes after them.", "values": {"sites": {"Co": {"Vzz_1e21_V_per_m2": -1.96, "asymmetry": 0.34, "Vzz_axis": "along b", "isotope": "59Co", "quadrupole_coupling_size_MHz": 19.9, "highest_NQR_line_MHz": 4.2}, "Ni": {"Vzz_1e21_V_per_m2": 1.02, "asymmetry": 0.49, "isotope": "61Ni", "quadrupole_coupling_size_MHz": 4.0, "highest_NQR_line_MHz": 2.08}}}, "structure": {"cell": {"a": 2.42, "b": 3.581, "c": 7.364}, "sites": [["Co", "4i", 0, 0, 0.3335], ["Ni", "2a", 0, 0, 0]], "relaxed_in": "r²SCAN", "starting_structure": "a calculated one from the Alexandria database"}, "ground_state": {"method": "r²SCAN", "program": "our DFT code", "energy_above_hull_meV_per_atom": 40, "magnetic_order": "ferromagnetic"}, "notes_on_the_results": {"notes": ["By Löwdin's projections, Co's d orbitals hold 7.75 electrons, and dxy + dx²−y² − (dxz + dyz)/2 − dz² is −0.07, with z along the axis of Vzz. These counts move charge from anions to cations, so they compare only between sites with like neighbours, and to about 0.03 electron. A positive imbalance makes Vzz more positive, but uneven p orbitals, which aren't counted, often outweigh it.", "At Ni, a coarser mesh of k-points may change the gradient by up to a quarter, or by 0.04 × 10²¹ V/m² where it is small.", "The remaining notes are on the crystal's structure and ground state.", "Another structure of this formula, one from Alexandria in space group Cmcm, lies 25 meV per atom below the crystal."]}, "run_times": {"this_property": ["Our DFT code, r²SCAN single point with electric field gradients, 2 runs (3 atoms, spin-polarised): 47 s (12,288 k-points) and 91 s (31,944 k-points) on 16 vCPUs (AMD EPYC).", "Our DFT code, r²SCAN single point (3 atoms, 6,561 k-points, spin-polarised): 42 s on 16 vCPUs (AMD EPYC).", "Together these used 48 vCPU-minutes."]}}